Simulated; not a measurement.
{"formula": "C17H16N4S", "space_group": "P-1", "property": "spin–orbit splittings at the band edges", "method": {"name": "r²SCAN with spin–orbit coupling", "program": "dft", "known_error": "In our tests on 11 semiconductors with no atom heavier than tellurium, r²SCAN's split-off energies were typically 5% under the measured ones (in Carrier and Wei, arXiv:cond-mat/0403409), while its gaps are usually too narrow, and its spin splittings have had only one test against measurement (Sakano et al., arXiv:1205.3005)."}, "notes": ["The bands, and so the gap, were made self-consistent with spin–orbit coupling, with no atom moved.", "The crystal has an inversion, which with time reversal keeps every level twofold, so no band's spins are split.", "Coordinates of k are in the reciprocal axes of the conventional cell."], "caution": "The crystal's structure or ground state is in some doubt; see the notes after the results.", "values": {"r²SCAN_gap_without_the_coupling_eV": 1.9, "r²SCAN_gap_with_the_coupling_eV": 1.9, "valence_top_at": "zone-boundary point k = (0.5, 0, 0)", "conduction_bottom_at": "zone-boundary point k = (0.5, 0.5, 0)", "valence_spin_splitting_meV": 0, "valence_spin_splitting_coefficient_α_eV_Å": 0, "conduction_spin_splitting_meV": 0, "conduction_spin_splitting_coefficient_α_eV_Å": 0}, "structure": {"cell": {"a": 8.428, "b": 8.834, "c": 11.233, "alpha": 77.63, "beta": 68.36, "gamma": 70.75}, "sites": [["C", "2i", 0.0017, 0.2949, 0.3682], ["C", "2i", 0.031, 0.8113, 0.4066], ["C", "2i", 0.0911, 0.7853, 0.5141], ["C", "2i", 0.1164, 0.8882, 0.2883], ["C", "2i", 0.1401, 0.3578, 0.3673], ["C", "2i", 0.157, 0.6947, 0.8809], ["C", "2i", 0.1944, 0.3213, 0.4777], ["C", "2i", 0.2252, 0.4554, 0.2622], ["C", "2i", 0.2286, 0.2841, 0.8795], ["C", "2i", 0.2422, 0.8364, 0.4952], ["C", "2i", 0.263, 0.935, 0.2736], ["C", "2i", 0.2667, 0.7542, 0.9271], ["C", "2i", 0.3268, 0.9076, 0.3778], ["C", "2i", 0.3357, 0.3715, 0.4786], ["C", "2i", 0.3616, 0.5062, 0.2645], ["C", "2i", 0.3555, 0.8764, 0.8332], ["C", "2i", 0.4195, 0.461, 0.3726], ["H", "2i", 0.0548, 0.3659, 0.1776], ["H", "2i", 0.0638, 0.9086, 0.2098], ["H", "2i", 0.085, 0.6114, 0.9478], ["H", "2i", 0.1342, 0.2372, 0.6689], ["H", "2i", 0.1795, 0.804, 1.0183], ["H", "2i", 0.1812, 0.4961, 0.1787], ["H", "2i", 0.2579, 0.9796, 0.8042], ["H", "2i", 0.2905, 0.8181, 0.5751], ["H", "2i", 0.3286, 0.9926, 0.1815], ["H", "2i", 0.3649, 0.6488, 0.955], ["H", "2i", 0.3746, 0.338, 0.5645], ["H", "2i", 0.4244, 0.582, 0.1835], ["H", "2i", 0.4434, 0.9436, 0.3656], ["H", "2i", 0.4233, 0.9212, 0.8783], ["H", "2i", 0.4519, 0.8226, 0.7468], ["H", "2i", 0.4699, 0.5019, 0.6279], ["N", "2i", 0.0294, 0.6821, 0.7434], ["N", "2i", 0.1099, 0.2373, 0.5849], ["N", "2i", 0.1441, 0.7408, 0.7678], ["N", "2i", 0.1549, 0.2963, 0.8054], ["S", "2i", 0.326, 0.2682, 0.9847]], "relaxed_in": "r²SCAN+rVV10", "starting_structure": "a measured one from the Crystallography Open Database"}, "ground_state": {"method": "r²SCAN+rVV10", "program": "dft", "energy_above_hull_meV_per_atom": 202, "magnetic_order": "none"}, "notes_on_the_results": {"notes": ["Without the coupling, neither edge is a threefold level that lies clear of the other bands, so no split-off energy is given.", "The remaining notes are on the crystal's structure and ground state.", "Its volume ends 6% smaller than in the measured structure from which it began. The calculation leaves out thermal and zero-point expansion.", "In our tests on crystals of molecules, so narrow a gap in r²SCAN+rVV10 was typically 25 to 40% narrower than HSE06's, which may itself be too narrow."]}, "run_times": {"this_property": ["r²SCAN single point, 2 runs (76 atoms): 17 s (18 k-points) and 53 s (60 k-points) on 16 vCPUs (Intel Xeon).", "r²SCAN single point with band energies, 3 runs (76 atoms, 18 k-points): from 8 s (bands at 15 k-points) to 76 s (bands at 70 k-points) on 16 vCPUs, summing to 2.2 min.", "r²SCAN+SOC single point with band energies (76 atoms, 18 k-points, with a search for the band edges over many further k-points): 61 s on 16 vCPUs (Intel Xeon).", "Together these used 71 vCPU-minutes."]}}